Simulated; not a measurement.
{"formula": "Sc3Ru2Zn", "space_group": "P-3m1", "property": "optical response and colour of a metal", "method": {"name": "r²SCAN", "program": "dft", "known_error": "In our tests on 21 metals, its reflectance near 633 nm missed the measured one by 4 percentage points in the median, but by 19 to 28 in copper, TiN and AuAl₂, and in an earlier test by 38 in VN."}, "notes": ["The spectrum is that of independent particles, without local fields or spin–orbit coupling. The free electrons' damping isn't calculated, but taken as 0.1 eV. The transitions between bands are smeared by 0.1 eV, and their lifetimes, which would smooth peaks and dips, are left out.", "A reflectance is a flat surface's at normal incidence, and the colour is that of its mirror reflection in daylight. They and ε are means over polarisations. The film is free-standing and has that mean ε, and the sunlight is AM1.5G. The sphere is far smaller than the wavelength, and a value for a range is a mean over photon energy. The dip is the lowest clear local minimum from 390 to 750 nm, and its place is only rough.", "The lowest plasmon is taken as the first energy at which ε₁ rises through zero with an ε₂ under 2, or under 5 if that zero is sharp. The strongest peak of energy loss can lie far higher. Over 8 eV ε₁ often grazes zero, so the plasmon can be many eV wide, and another zero could have counted. Its energy hasn't been tested against measurement."], "values": {"unscreened_plasma_energy_of_free_electrons_eV": 3.52, "least_unscreened_plasma_energy_over_polarisations_eV": 3.06, "polarisation_of_plasmon_and_onset": "across c", "lowest_plasmon_eV": 13.18, "interband_onset_eV": null, "reflectance_percent": {"450 nm": 42, "550 nm": 46, "633 nm": 49, "650 nm": 49}, "permittivity_at_633_nm": {"ε1": 0.18, "ε2": 15}, "dip_in_reflectance": {"wavelength_nm": 460, "reflectance_percent": 42}, "interband_ε2": {"0.5 eV": 97, "0.75 eV": 60, "1 eV": 45, "1.25 eV": 24, "1.5 eV": 17, "2 eV": 15, "3 eV": 13, "5 eV": 9.7}, "colour_CIELAB": {"L*": 74, "a*": 0, "b*": 4, "C*": 4}, "sunlight_absorbed_by_an_opaque_piece_percent": 42, "daylight_through_a_10_nm_film_percent": 30, "width_of_hyperbolic_range_eV": 0.0, "absorption_of_a_small_sphere_in_water_um2_per_um3": {"400 to 700 nm": 16, "700 to 1350 nm": 6.3}, "mean_interband_ε2_from_800_to_2500_nm": 44}, "structure": {"cell": {"a": 4.577, "c": 11.152}, "sites": [["Sc", "2c", 0, 0, 0.2414], ["Sc", "2d", "1/3", "2/3", 0.0758], ["Sc", "2d", "1/3", "2/3", 0.5842], ["Ru", "1a", 0, 0, 0], ["Ru", "1b", 0, 0, 0.5], ["Ru", "2d", "1/3", "2/3", 0.8292], ["Zn", "2d", "1/3", "2/3", 0.327]], "relaxed_in": "r²SCAN", "starting_structure": "a guess, made by putting other elements into another crystal's structure, and relaxing or resizing it with learned potentials"}, "ground_state": {"method": "r²SCAN", "program": "dft", "energy_above_hull_meV_per_atom": 11, "magnetic_order": "none"}, "notes_on_the_results": {"notes": ["The free electrons' plasma energy is 3.52 eV (3.7 across c and 3.1 along c). The plasmon is given for light polarised across c, where the crystal conducts best. That polarisation's ε₁ first rises through zero at 1.90 eV, but with an ε₂ of 14 that is too damped to count as a plasmon. The lowest zero that is sharp, or has little loss, is the plasmon at 13.18 eV.", "Up to 8 eV, the mean ε₂ of the transitions between bands has a local peak of 18 at 3.8 eV. For light polarised across c, the ε₂ of the transitions between bands is already over 1 at 0.3 eV, the lowest energy that is looked at, so no onset is given. A clear window, in which it stays under 1 just above the plasmon, is looked for only where the plasmon lies under 5 eV.", "At 633 nm, by axis, ε is 0.56 + 14i across c and −0.56 + 16i along c. Depending on the polarisation, it reflects 48% across c and 50% along c, a contrast of 3 points by the unrounded values.", "The absorption of a small sphere of it in water has no strong, clear peak between 0.5 and 5 eV, but rises to 53 μm² per μm³ by 5 eV. The sphere's plasmon needs ε₁ near −3.5 and a small ε₂.", "From 2.08 eV to 2.21 eV, ε₁ is negative for one polarisation and positive for another, and that is the widest of several such stretches. But to count as hyperbolic it has to be larger in size than ε₂ in both, and no such range is 0.05 eV wide. Within that stretch it comes nearest at 2.16 eV, where ε is 1.7 + 14i across c and −0.38 + 15i along c.", "The remaining notes are on the crystal's structure and ground state.", "Another structure of this formula, one built by analogy with a form of Sc₃MgRu₂, in space group P4/mmm, lies 9 meV per atom below the crystal."]}, "run_times": {"this_property": ["r²SCAN single point with independent-particle optics (12 atoms, 400 k-points, 189 bands, k·p interpolation between the k-points): 3.7 min on 4 vCPUs (Intel Xeon)."]}}